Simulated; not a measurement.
{"property": "energy of a planar fault", "host": "GaP", "host_structure": "zinc-blende", "fault": "coherent twin boundary on (1 1 1)", "condition": "10×10²⁰ free holes per cm³", "series": ["The coherent twin boundary on (1 1 1) in zinc-blende GaP, by free carriers"], "definition": "The energy is the excess over the perfect crystal, for each unit of the fault's area. The twin is a rotated one, which keeps the crystal's polarity. The carriers have a uniform background of opposite charge in place of dopants, in the neutral crystal's lattice. The smearing weakens their binding, and a deep level can draw only on the carriers of this short cell.", "method": "r²SCAN, with plane waves and PAW, in a periodic cell of 44 atoms with no vacuum, and two boundaries in its 69 Å. The stacking defines the structure, so none was searched for. The atoms and the cell relaxed along the normal, keeping the threefold symmetry. The plane waves faded out smoothly about a cutoff of 360 eV, with Gaussian smearing of 0.1 eV, and energies are taken to zero width. It was relaxed on 13×13×1 k-points, and its energy is on 26×26×2. The DFT code's search for lower electronic states ran on each final structure, and included magnetic ones. HSE06, PBEsol and LDA repeated it as single points on r²SCAN's structures, at 300, 300 and 300 eV. The structures were scaled by 0.998 for PBEsol and 0.989 for LDA, which brings the pure host to that functional's own volume. HSE06 took the coarser mesh, and its energies add r²SCAN's change from that to the finer one. There is no spin–orbit coupling, and no vibration or temperature. Neighbours are listed out to 2.88 Å, or to 1.22 times the nearest one's distance if that is more.", "known_errors": "Against measured intrinsic, I2 and single Shockley faults in 20 semiconductors, the median error was 10% (6 mJ/m²) in r²SCAN, 11% in HSE06, 18% in PBEsol and 29% in LDA. r²SCAN missed by a factor of 1.7 to 4.6 in ZnO, where it was low, and in GaN, InN, BeO, ZnS and ZnSe, where it was high. Other stackings' energies weren't checked. Cells half as long again moved 14 faults' energies by 1.2 mJ/m² (0.5%) on average, and at most by 9 (2.5%). The effect of strain or of carriers hasn't been checked against measurements.", "fault_energy_mJ_per_m2": {"r2SCAN": 20.6, "HSE06": 16.4, "PBEsol": 15.8, "LDA": 16.7}, "agreement": "The methods agree on the sign. They span 4.8, or 28% of their mean size.", "at_the_fault_r2SCAN": {"energy_for_each_cell_of_the_plane_meV": 16.6, "area_of_that_cell_ang2": 12.87, "on_the_coarser_mesh_mJ_per_m2": 21.4, "expansion_along_the_normal_ang": 0.02, "layers_by_cubic_or_hexagonal_stacking": "ccccchcccccccccchccccc", "nearest_inequivalent_atoms": [{"element": "P", "height_ang": -5.13, "stacking": "cubic", "neighbours_ang": "4 Ga at 2.361", "bader_charge_e": -0.89}, {"element": "Ga", "height_ang": -4.34, "stacking": "cubic", "neighbours_ang": "4 P at 2.361", "bader_charge_e": 0.93}, {"element": "P", "height_ang": -1.98, "stacking": "cubic", "neighbours_ang": "4 Ga at 2.362", "bader_charge_e": -0.89}, {"element": "Ga", "height_ang": -1.19, "stacking": "hexagonal", "neighbours_ang": "3 P at 2.363, 1 P at 2.372", "bader_charge_e": 0.93}, {"element": "P", "height_ang": 1.19, "stacking": "hexagonal", "neighbours_ang": "3 Ga at 2.362, 1 Ga at 2.372", "bader_charge_e": -0.89}, {"element": "Ga", "height_ang": 1.98, "stacking": "cubic", "neighbours_ang": "4 P at 2.361", "bader_charge_e": 0.93}, {"element": "P", "height_ang": 4.34, "stacking": "cubic", "neighbours_ang": "4 Ga at 2.360", "bader_charge_e": -0.89}, {"element": "Ga", "height_ang": 5.12, "stacking": "cubic", "neighbours_ang": "4 P at 2.361", "bader_charge_e": 0.93}]}, "perfect_crystal_r2SCAN": {"space_group": "F-43m (216)", "unstrained_cell_to_which_the_indices_refer": {"a_ang": 5.452, "b_ang": 5.452, "c_ang": 5.452, "alpha": 90.0, "beta": 90.0, "gamma": 90.0}, "bulk_modulus_at_fixed_shape_and_sites_GPa": 88, "unstrained_gap_eV": 1.85, "atoms": [{"element": "P", "neighbours_ang": "4 Ga at 2.361", "bader_charge_e": -0.89}, {"element": "Ga", "neighbours_ang": "4 P at 2.361", "bader_charge_e": 0.93}]}, "structure_r2SCAN": {"space_group": "P6_3mc (186)", "cell_ang": [[3.855, 0.0, 0.0], [1.928, 3.339, 0.0], [0.0, 0.0, 69.289]], "atoms_ang": ["Ga 0.000 0.000 -0.020", "P 0.000 0.000 2.341", "Ga 3.855 2.226 3.128", "P 3.855 2.226 5.489", "Ga 1.928 1.113 6.276", "P 1.928 1.113 8.636", "Ga 0.000 0.000 9.424", "P 0.000 0.000 11.784", "Ga 3.855 2.226 12.571", "P 3.855 2.226 14.931", "Ga 1.928 1.113 15.725", "P 1.928 1.113 18.097", "Ga 3.855 2.226 18.888", "P 3.855 2.226 21.246", "Ga 0.000 0.000 22.034", "P 0.000 0.000 24.394", "Ga 1.928 1.113 25.181", "P 1.928 1.113 27.542", "Ga 3.855 2.226 28.329", "P 3.855 2.226 30.690", "Ga 0.000 0.000 31.477", "P 0.000 0.000 33.838", "Ga 1.928 1.113 34.625", "P 1.928 1.113 36.985", "Ga 3.855 2.226 37.772", "P 3.855 2.226 40.133", "Ga 0.000 0.000 40.920", "P 0.000 0.000 43.281", "Ga 1.928 1.113 44.068", "P 1.928 1.113 46.429", "Ga 3.855 2.226 47.216", "P 3.855 2.226 49.575", "Ga 0.000 0.000 50.369", "P 0.000 0.000 52.741", "Ga 3.855 2.226 53.532", "P 3.855 2.226 55.891", "Ga 1.928 1.113 56.678", "P 1.928 1.113 59.039", "Ga 0.000 0.000 59.826", "P 0.000 0.000 62.187", "Ga 3.855 2.226 62.973", "P 3.855 2.226 65.334", "Ga 1.928 1.113 66.121", "P 1.928 1.113 68.482"]}, "notes_on_the_results": {"doubts": ["In HSE06 the DFT code warned of excitonic_instability. That is a numerical caution on a cell with little or no gap, and not a finding."]}, "run_times": ["r²SCAN relaxation of the perfect crystal, in the DFT code (2 atoms): 7 s on 8 vCPUs (AMD EPYC).", "r²SCAN relaxation of a fault, with single points of it and of the perfect crystal, in the DFT code, in which at least one calculation stopped for want of memory (44 atoms): 654 s on 16 vCPUs (AMD EPYC).", "HSE06 single points on r²SCAN's structures, in the DFT code (44 atoms): 466 s on 32 vCPUs (AMD EPYC).", "PBEsol search for the perfect crystal's volume, in the DFT code (2 atoms): 5 s on 8 vCPUs (AMD EPYC).", "PBEsol single points on r²SCAN's structures, in the DFT code (44 atoms): 281 s on 16 vCPUs (AMD EPYC).", "LDA search for the perfect crystal's volume, in the DFT code (2 atoms): 5 s on 8 vCPUs (AMD EPYC).", "LDA single points on r²SCAN's structures, in the DFT code (44 atoms): 590 s on 16 vCPUs (Intel Xeon)."]}